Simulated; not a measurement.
{"formula": "V2WMo", "space_group": "P4/mmm", "property": "plasma frequency and Fermi velocity", "method": {"name": "r²SCAN", "program": "The DFT code and BoltzTraP2 26.3.1", "known_error": "In our tests on 28 metals, its plasma frequencies missed the measured ones by 13% in the median and were mostly too high, most of all in the magnets Fe and FeSn, at 1.7 and 2.6 times the measured."}, "notes": ["BoltzTraP2 interpolated the bands from 312 irreducible k-points. The sums over the Fermi surface are at 300 K, without spin–orbit coupling. The plasma frequency is Drude's, unscreened. All electrons are taken to have one mean free path λ, which isn't calculated. Correlations that make electrons heavier are left out."], "values": {"plasma_frequency_eV": 7.55, "rms_fermi_velocity_1e5_m_per_s": 6.73, "resistivity_times_mean_free_path_1e-16_ohm_m2": 6.42}, "structure": {"cell": {"a": 3.059, "c": 6.13}, "sites": [["V", "2g", 0, 0, 0.2514], ["W", "1c", 0.5, 0.5, 0], ["Mo", "1d", 0.5, 0.5, 0.5]], "relaxed_in": "r²SCAN", "starting_structure": "a calculated one from the Alexandria database"}, "ground_state": {"method": "r²SCAN", "program": "dft", "energy_above_hull_meV_per_atom": 5, "magnetic_order": "none"}, "notes_on_the_results": {"notes": ["On their own k-mesh, these sums have 0.69 states per eV and atom at the Fermi level.", "The resistivity times λ is 6.37 × 10⁻¹⁶ Ω m² in the ab plane and 6.52 along c, with a harmonic mean of 6.42."]}, "run_times": {"this_property": ["r²SCAN single point with band energies, 3 runs (4 atoms, 810 k-points): from 7 s (bands at 126 k-points) to 11 s (bands at 320 k-points) on 4 vCPUs (AMD EPYC), summing to 27 s.", "BoltzTraP2, band interpolation and Boltzmann transport, 2 runs (4 atoms, 6 bands): 17 s (126 irreducible k-points) and 18 s (312 irreducible k-points) on 4 vCPUs (AMD EPYC).", "Together these used 4.1 vCPU-minutes."]}}